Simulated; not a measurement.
{"formula": "FePd6Bi", "space_group": "P4/mmm", "property": "magnetic moments under pressure", "method": {"name": "r²SCAN, from cells of slightly less and more volume with the shape and atoms relaxed, at 0 K", "program": "dft", "known_error": "In our tests of r²SCAN on three strongly magnetic metals, the net moment's fall with pressure was within 12% of the measured one in two of them, but three times too small in YFe₂, and in 29 crystals whose d ln m/d ln V was 1 or more, another meta-GGA found no magnetic order in half, and typically differed by a factor of two in the rest."}, "notes": ["The values leave out spin–orbit coupling.", "The remaining notes are on the crystal's structure and ground state.", "r²SCAN puts the magnetic metals Cr, Fe and Co too low in energy beside many of their compounds, so one that has been made can seem unstable, most of all where that element is among its competing phases.", "r²SCAN can give a metal moments that are too large, or that the real one lacks, and can choose the wrong order."], "values": {"log_moment_slope_with_log_volume": 0.18, "hydrostatic_bulk_modulus_GPa": 159}, "structure": {"cell": {"a": 3.993, "c": 7.934}, "sites": [["Fe", "1a", 0, 0, 0], ["Pd", "1c", 0.5, 0.5, 0], ["Pd", "1d", 0.5, 0.5, 0.5], ["Pd", "4i", 0, 0.5, 0.2317], ["Bi", "1b", 0, 0, 0.5]], "relaxed_in": "r²SCAN", "starting_structure": "a calculated one from the Alexandria database"}, "ground_state": {"method": "r²SCAN", "program": "dft", "energy_above_hull_meV_per_atom": 13, "magnetic_order": "antiferromagnetic"}, "notes_on_the_results": {"notes": ["With 2% less and more volume (steps of 0.02 in ln V), and the shape and atoms relaxed, in the same magnetic order, the pressure changes by +3.36 and −3.02 GPa, which is a bulk modulus of 159 GPa. Each 1% of volume changes a by 0.32% and c by 0.37%.", "The integral of the spin density's size, which is 0.61 μB per atom, changes by −0.36% when squeezed and by +0.34% when stretched, so d ln m/d ln V is 0.18."]}, "run_times": {"this_property": ["r²SCAN relaxation in a fixed cell, 5 runs (16 atoms, 392 k-points, spin-polarised): from 32 s (1 step) to 54 s (3 steps) on 16 vCPUs (AMD EPYC), summing to 3.4 min."]}}